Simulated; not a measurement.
{"material": "amorphous SiO₂/largely crystalline HfO₂ with an oxide layer of 50% Ce and 50% Mg", "family": "dipole layers between amorphous silica and largely crystalline hafnia", "design": {"dopant": "Ce", "codopant": "Mg", "share": 50}, "added_cations_1e14_per_cm2": {"Ce": 3.63, "Mg": 3.63}, "method": "Learned potentials made this structure. NEP89 quenched the two films, and PET-MAD relaxed them, and then, with every mass set to 25 u, melted the middle of the stack at 5000 K, held it at 3200 K for 4.5 ps, cooled it to 1400 K in 9 ps and then to 100 K, and relaxed it. r²SCAN at 500 eV (PAW, Γ point, dipole correction) then relaxed it for up to 12 steps, towards 0.12 eV/Å. Atoms tagged 0 stayed where the potentials put them, and those tagged 2 moved as one body. The undoped stacks' and crystalline oxides' values were calculated beforehand in the DFT code, with the same PAW files. A threshold shift is the vacuum step of a blank, which is the same stack with a layer of HfO₂, less this stack's.", "check_against_measurements": "This method missed its check: for six elements, differences between mean shifts were 0.32 V off, where 0.25 was allowed and predicting no change gives 0.44. That supports a large change's direction, and not its size. The other quantities are unchecked. No measured shift was compared for Ce.", "limits": "There is no silicon channel, gate metal or fixed charge, and the layer was put at the interface by hand. The potentials have no explicit long-range electrostatics. PET-MAD's energies favour large dipoles more than r²SCAN's do, so it probably exaggerates differences between layers. The slab's free faces can set its gap. The melt's height is fixed by an assumed volume for each oxide, which the added thickness mostly repeats.", "note": "This is one small glass. Its step scatters from glass to glass by 0.6 to 1.2 V, depending on the layer, so only the mean of many is a prediction. A state's shares are as the DFT code divides it among the atoms, and another division would give other shares.", "zero_of_the_shifts": "The blank only adds HfO₂ to HfO₂, which should shift nothing, yet its vacuum step lies 0.26 ± 0.05 V from that of the stack with no layer, for an unknown cause. So the zero of these shifts is unsure by about that much, and those from the blank were mostly more negative than the measured ones.", "threshold_shift_of_all_cells_V": {"mean": -0.422, "standard_error": 0.064, "cells": 125, "mean_from_the_stack_with_no_layer": -0.147}, "r2SCAN": {"vacuum_step_hafnia_less_silica_eV": -1.279, "slab_gap_eV": 0.964, "highest_filled_state_shares": {"Si": 0.0, "O": 0.95, "Hf": 0.04, "Mg": 0.0, "Ce": 0.0}, "lowest_empty_state_shares": {"Si": 0.0, "O": 0.03, "Hf": 0.0, "Mg": 0.0, "Ce": 0.97}, "threshold_shift_V": -0.505, "largest_force_left_eV_per_angstrom": 0.096, "dopants": {"Ce": {"effective_coordination_number": 4.44, "oxygen_bond_angstrom": 2.197, "share_of_its_oxygens_on_Si": 0.5, "share_of_its_oxygens_on_Hf": 0.5}, "Mg": {"effective_coordination_number": 3.94, "oxygen_bond_angstrom": 2.001, "share_of_its_oxygens_on_Si": 0.62, "share_of_its_oxygens_on_Hf": 0.31}}, "Si_O_Si_bridges": 39, "oxygens_on_one_Si": 18, "O_O_bonds": 0}, "structure_from_the_learned_potentials": {"cell_angstrom": [10.5, 10.5, 29.0], "elements": "Si Si Si O O Si O Si O O O O O Si O Si O Si O O O Si O O Si O O O O O Si Si Si O Si Si O Si O O O O Si O Si O O O O O Si Si O O O Si Si O O O Si O O Si O O O O O O O O O O Hf O Hf Hf Hf O O Hf O O O O O O Hf Hf O Hf Hf O O Hf Hf O O Hf Hf Hf O O O Hf O Hf O Hf Hf O O O O O Hf O O Hf O O O O O O O O O O Hf O O O O O Hf O O Hf O O O Hf O O Mg Ce O Mg Mg O O O Ce Mg O O Ce O O O O Ce", "tags": "01111111100001010101110111110010001100111110011111000000000100001001011121112222112112211221212212122121211122121112112211112121121122212122222111111111111111111111", "positions_angstrom": [[6.223, 4.49, 6.584], [6.058, 4.572, 9.629], [8.221, 2.58, 10.724], [2.357, 3.054, 11.157], [9.948, 9.856, 14.048], [1.128, 5.806, 10.965], [0.767, 5.047, 9.546], [0.454, 10.485, 12.842], [0.365, 5.178, 12.238], [4.187, 0.811, 5.933], [7.568, 8.087, 6.035], [6.368, 3.982, 8.112], [7.666, 4.291, 5.836], [6.649, 0.859, 16.218], [9.73, 7.758, 7.516], [3.795, 4.718, 13.869], [4.166, 2.169, 8.127], [4.159, 9.609, 11.254], [9.373, 4.705, 7.77], [8.26, 2.451, 12.339], [1.198, 1.987, 15.706], [0.832, 9.195, 14.846], [4.89, 8.663, 6.388], [6.443, 1.006, 17.873], [8.492, 4.839, 15.034], [6.312, 6.116, 10.171], [0.329, 1.553, 13.044], [6.815, 9.111, 10.567], [3.679, 10.112, 8.227], [10.27, 10.38, 7.244], [7.28, 10.282, 9.492], [9.988, 9.17, 8.257], [6.169, 7.696, 6.844], [6.127, 0.39, 8.409], [6.036, 7.746, 10.013], [3.447, 4.183, 11.083], [9.416, 6.224, 5.486], [9.2, 7.764, 5.981], [9.531, 3.161, 9.973], [2.747, 5.659, 11.168], [0.901, 7.634, 15.105], [0.137, 9.878, 11.368], [1.18, 8.929, 10.508], [8.571, 9.499, 8.934], [10.389, 3.931, 8.783], [4.573, 8.16, 10.523], [7.825, 1.12, 10.2], [6.953, 3.625, 10.608], [0.835, 7.394, 10.87], [4.677, 9.802, 12.714], [9.216, 4.729, 6.14], [3.746, 9.859, 6.607], [6.428, 7.874, 8.467], [5.076, 3.48, 5.978], [2.205, 9.547, 6.066], [0.645, 10.102, 5.91], [0.906, 2.618, 6.241], [0.977, 9.071, 8.878], [0.717, 1.18, 5.438], [4.51, 4.22, 9.875], [3.995, 2.358, 6.507], [5.842, 6.102, 6.546], [2.51, 2.918, 6.115], [4.596, 0.791, 8.89], [4.551, 0.552, 10.474], [0.59, 2.769, 7.861], [10.373, 3.712, 5.564], [2.568, 9.504, 10.996], [10.183, 8.895, 5.215], [6.584, 8.028, 14.678], [2.188, 4.347, 13.949], [7.184, 4.804, 14.004], [9.703, 4.628, 21.963], [7.155, 2.083, 15.29], [7.918, 4.686, 18.428], [2.753, 5.893, 18.318], [0.954, 0.493, 22.256], [6.203, 8.402, 23.352], [2.699, 3.155, 23.355], [6.203, 9.876, 21.963], [4.356, 8.317, 16.108], [9.743, 2.178, 19.628], [6.203, 1.903, 21.77], [0.951, 0.752, 20.089], [4.404, 8.474, 19.65], [4.451, 1.859, 23.728], [0.953, 1.864, 23.728], [4.514, 0.779, 20.016], [6.183, 2.114, 19.662], [9.703, 3.157, 23.355], [2.704, 9.878, 21.969], [9.691, 7.414, 19.676], [6.2, 3.154, 23.354], [9.647, 3.583, 18.077], [0.953, 7.112, 23.728], [9.706, 8.406, 23.357], [2.432, 3.417, 15.93], [2.703, 1.906, 21.769], [5.98, 6.127, 18.127], [4.453, 0.492, 22.254], [4.451, 5.74, 22.248], [8.044, 9.961, 18.386], [6.206, 7.152, 21.766], [4.492, 6.034, 20.206], [7.949, 1.859, 23.726], [0.924, 9.978, 18.335], [6.142, 3.611, 18.23], [2.764, 2.0, 19.616], [7.954, 7.109, 23.722], [0.952, 5.745, 22.252], [6.188, 7.483, 19.637], [0.949, 4.306, 23.781], [4.405, 3.28, 20.044], [7.965, 3.219, 19.908], [2.998, 3.384, 17.874], [4.451, 4.3, 23.776], [0.897, 4.81, 18.371], [0.889, 6.017, 20.101], [9.709, 1.908, 21.771], [2.704, 8.404, 23.355], [2.412, 8.61, 17.99], [2.579, 0.71, 18.065], [9.771, 6.116, 18.074], [7.925, 0.715, 20.052], [7.951, 4.301, 23.777], [7.935, 5.994, 20.03], [9.705, 9.878, 21.968], [7.989, 8.536, 19.919], [4.44, 4.112, 12.47], [6.202, 4.626, 21.963], [2.638, 7.413, 19.644], [5.246, 0.294, 15.706], [4.454, 7.107, 23.721], [2.702, 7.155, 21.768], [9.714, 7.158, 21.769], [0.744, 10.008, 16.228], [7.952, 5.74, 22.25], [0.863, 8.567, 19.896], [2.7, 4.628, 21.966], [7.953, 0.49, 22.255], [4.455, 9.549, 23.78], [7.952, 9.55, 23.78], [0.955, 9.554, 23.785], [4.462, 4.734, 18.68], [9.734, 0.842, 18.082], [9.644, 8.678, 17.931], [0.727, 5.818, 14.207], [9.736, 1.444, 15.485], [7.704, 5.08, 16.437], [0.962, 3.269, 12.468], [5.026, 9.297, 14.453], [1.766, 9.779, 13.622], [4.194, 6.208, 14.192], [4.349, 3.711, 15.058], [4.315, 9.712, 17.719], [9.924, 7.221, 16.414], [1.198, 4.864, 16.348], [6.402, 8.788, 17.991], [6.492, 2.961, 13.378], [9.404, 6.134, 14.857], [9.395, 3.501, 14.855], [7.989, 10.42, 16.266], [1.062, 3.253, 19.694], [5.793, 6.674, 15.707]]}, "structure_after_r2SCAN": {"cell_angstrom": [10.5, 10.5, 29.0], "elements": "Si Si Si O O Si O Si O O O O O Si O Si O Si O O O Si O O Si O O O O O Si Si Si O Si Si O Si O O O O Si O Si O O O O O Si Si O O O Si Si O O O Si O O Si O O O O O O O O O O Hf O Hf Hf Hf O O Hf O O O O O O Hf Hf O Hf Hf O O Hf Hf O O Hf Hf Hf O O O Hf O Hf O Hf Hf O O O O O Hf O O Hf O O O O O O O O O O Hf O O O O O Hf O O Hf O O O Hf O O Mg Ce O Mg Mg O O O Ce Mg O O Ce O O O O Ce", "tags": "01111111100001010101110111110010001100111110011111000000000100001001011121112222112112211221212212122121211122121112112211112121121122212122222111111111111111111111", "positions_angstrom": [[6.223, 4.49, 6.584], [6.067, 4.577, 9.624], [8.208, 2.572, 10.71], [2.4, 2.987, 11.108], [9.882, 9.778, 14.016], [1.143, 5.766, 10.967], [0.793, 5.022, 9.542], [0.418, 10.41, 12.829], [0.377, 5.096, 12.22], [4.187, 0.811, 5.933], [7.568, 8.087, 6.035], [6.368, 3.982, 8.112], [7.666, 4.291, 5.836], [6.527, 0.697, 16.192], [9.73, 7.758, 7.516], [3.791, 4.56, 13.862], [4.166, 2.169, 8.127], [4.146, 9.598, 11.236], [9.373, 4.705, 7.77], [8.201, 2.394, 12.336], [1.166, 1.782, 15.688], [0.736, 9.058, 14.804], [4.89, 8.663, 6.388], [6.323, 0.78, 17.844], [8.412, 4.63, 15.026], [6.327, 6.115, 10.175], [0.316, 1.478, 13.009], [6.81, 9.112, 10.568], [3.679, 10.112, 8.227], [10.27, 10.38, 7.244], [7.276, 10.274, 9.482], [9.988, 9.17, 8.257], [6.169, 7.696, 6.844], [6.127, 0.39, 8.409], [6.04, 7.744, 10.011], [3.462, 4.141, 11.057], [9.416, 6.224, 5.486], [9.2, 7.764, 5.981], [9.525, 3.166, 9.984], [2.756, 5.605, 11.194], [0.787, 7.493, 15.038], [0.111, 9.803, 11.361], [1.179, 8.893, 10.498], [8.571, 9.499, 8.934], [10.389, 3.931, 8.783], [4.568, 8.152, 10.508], [7.821, 1.115, 10.188], [6.941, 3.609, 10.607], [0.866, 7.353, 10.867], [4.661, 9.793, 12.701], [9.216, 4.729, 6.14], [3.746, 9.859, 6.607], [6.428, 7.874, 8.467], [5.076, 3.48, 5.978], [2.205, 9.547, 6.066], [0.645, 10.102, 5.91], [0.906, 2.618, 6.241], [0.977, 9.071, 8.878], [0.717, 1.18, 5.438], [4.518, 4.229, 9.854], [3.995, 2.358, 6.507], [5.842, 6.102, 6.546], [2.51, 2.918, 6.115], [4.596, 0.791, 8.89], [4.547, 0.545, 10.474], [0.59, 2.769, 7.861], [10.373, 3.712, 5.564], [2.556, 9.493, 10.994], [10.183, 8.895, 5.215], [6.544, 7.955, 14.659], [2.181, 4.209, 13.92], [7.128, 4.586, 13.958], [9.59, 4.391, 21.922], [7.005, 1.949, 15.274], [7.8, 4.451, 18.4], [2.64, 5.652, 18.287], [0.841, 0.256, 22.215], [6.09, 8.164, 23.312], [2.586, 2.918, 23.314], [6.09, 9.638, 21.923], [4.255, 8.173, 16.07], [9.634, 1.95, 19.595], [6.089, 1.666, 21.729], [0.836, 0.524, 20.05], [4.308, 8.242, 19.596], [4.338, 1.621, 23.687], [0.839, 1.626, 23.687], [4.41, 0.545, 19.958], [6.074, 1.891, 19.637], [9.589, 2.92, 23.314], [2.591, 9.641, 21.928], [9.584, 7.184, 19.646], [6.086, 2.916, 23.314], [9.525, 3.348, 18.034], [0.839, 6.874, 23.688], [9.592, 8.169, 23.316], [2.386, 3.216, 15.873], [2.59, 1.668, 21.729], [5.856, 5.895, 18.077], [4.339, 0.254, 22.214], [4.337, 5.502, 22.208], [7.936, 9.73, 18.347], [6.092, 6.914, 21.725], [4.387, 5.805, 20.162], [7.835, 1.621, 23.685], [0.832, 9.745, 18.325], [6.037, 3.378, 18.199], [2.658, 1.775, 19.581], [7.84, 6.871, 23.681], [0.838, 5.507, 22.211], [6.086, 7.249, 19.6], [0.835, 4.068, 23.741], [4.29, 3.055, 20.014], [7.858, 2.998, 19.882], [2.929, 3.14, 17.806], [4.338, 4.062, 23.735], [0.778, 4.583, 18.322], [0.768, 5.776, 20.053], [9.595, 1.67, 21.731], [2.59, 8.166, 23.314], [2.307, 8.385, 17.964], [2.475, 0.484, 18.039], [9.675, 5.897, 18.022], [7.818, 0.486, 20.002], [7.838, 4.064, 23.737], [7.821, 5.769, 19.979], [9.592, 9.641, 21.927], [7.884, 8.32, 19.882], [4.455, 4.024, 12.442], [6.088, 4.388, 21.922], [2.534, 7.177, 19.608], [5.13, 0.142, 15.666], [4.341, 6.869, 23.681], [2.588, 6.918, 21.727], [9.6, 6.92, 21.728], [0.627, 9.826, 16.209], [7.838, 5.503, 22.21], [0.75, 8.335, 19.875], [2.586, 4.39, 21.926], [7.839, 0.252, 22.214], [4.341, 9.311, 23.739], [7.838, 9.313, 23.74], [0.842, 9.316, 23.744], [4.352, 4.496, 18.651], [9.634, 0.626, 18.034], [9.542, 8.464, 17.89], [0.679, 5.657, 14.196], [9.675, 1.253, 15.546], [7.598, 4.879, 16.405], [0.988, 3.166, 12.396], [4.925, 9.14, 14.415], [1.704, 9.666, 13.622], [4.193, 6.026, 14.265], [4.331, 3.457, 14.971], [4.216, 9.521, 17.707], [9.862, 7.032, 16.388], [1.125, 4.643, 16.294], [6.326, 8.526, 17.92], [6.395, 2.773, 13.346], [9.332, 5.916, 14.843], [9.301, 3.287, 14.881], [7.883, 10.279, 16.216], [0.961, 3.022, 19.625], [5.793, 6.612, 15.755]]}, "run_times": ["melt and quench of 2 cells with the learned potential PET-MAD, 64 runs (164 atoms): 2,116 to 5,305 s each on 4 vCPUs (AMD EPYC, Intel Xeon).", "r²SCAN relaxation, 128 runs (164 atoms): 418 to 20,547 s each on 16 vCPUs (AMD EPYC, Intel Xeon).", "HSE06 single point, 4 runs (164 atoms): 503 to 865 s each on 16 vCPUs (AMD EPYC, Intel Xeon)."]}